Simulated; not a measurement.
{"formula": "Ca(OH)2", "space_group": "P-3m1", "property": "relaxed structure and ground state", "method": {"name": "PBE0", "program": "dft", "in_general": "The crystal is relaxed with density functional theory in a plane-wave PAW code, using PBE0, a hybrid functional with a quarter of exact exchange, with spin. DFT starts from a learned potential's guess (PET-MAD or PET-OMat) where that lies near the starting structure, and from the starting structure too where the guess goes far. A few collinear magnetic orders are tried wherever a moment survives, and the relaxation keeps the starting symmetry unless such an order lowers it. All this is at 0 K, for perfectly ordered crystals, without zero-point energy, spin–orbit coupling, a Hubbard U or long-range dispersion forces. Here r²SCAN relaxes each crystal first and searches its magnetic orders. PBE0 then relaxes it again on a coarser k-mesh, and its energy is corrected to the usual mesh by the change that r²SCAN shows between the two. In HSE06, where we tested it, that leaves an error of about 2 meV per atom in an insulator, and up to 20 in a metal. Where both functionals give a crystal no moments and a gap of over 0.15 eV, and r²SCAN shows that the coarser mesh displaces its structure, that is corrected in the same way."}, "values": {"volume_Å3_per_atom": 11.16, "density_g_per_cm3": 2.21, "formation_energy_eV_per_atom": -1.952, "band_gap_eV": 6.64, "least_direct_gap_eV": 6.64, "magnetic_order": "none"}, "structure": {"cell": {"a": 3.597, "c": 4.977}, "sites": [["Ca", "1a", 0, 0, 0], ["O", "2d", "1/3", "2/3", 0.2289], ["H", "2d", "1/3", "2/3", 0.4215]], "relaxed_in": "PBE0", "starting_structure": "a measured one from the Crystallography Open Database", "before_relaxation": {"space_group": "P-3m1", "cell": {"a": 3.589, "c": 4.911}, "sites": [["Ca", "1a", 0, 0, 0], ["O", "2d", "1/3", "2/3", 0.2341], ["H", "2d", "1/3", "2/3", 0.4285]]}}, "measured": ["Measured at an unlisted temperature: a = 3.589 Å and c = 4.911 Å (Acta Crystallographica B 49, 812, 1993; COD 1001769). The relaxed volume is 1.8% larger. In the measured cell, the relaxed fractional coordinates put every atom within 0.04 Å of its measured place."], "notes_on_the_results": {"notes": ["Relaxed Ca(OH)₂: space group P-3m1, 5 atoms in the primitive cell, 11.16 Å³ per atom, 2.21 g/cm³", "Neighbours: Ca has 6 O at 2.37 Å [CaO₆ octahedron, angles 81 to 99°]. O has 1 H at 0.96 Å and 3 Ca at 2.37 Å. H has 1 O at 0.96 Å, and faces 3 O at 2.71 Å (O–H···O 130°). The shortest Ca–Ca distance is 3.60 Å.", "The strongest bonds, judged by their lengths, form layers, and the shortest contact between those is H–H at 2.22 Å. Between atoms other than H it is O–O at 3.41 Å.", "Formation energy: −1.952 eV per atom, from fcc Ca (space group Fm-3m), O₂ molecules and H₂ molecules.", "Magnetism: no moments.", "r²SCAN had relaxed the crystal to 10.76 Å³ per atom.", "Band gap (PBE0): 6.64 eV, direct, at Γ. On this structure r²SCAN's gap is 4.77 eV, and direct."]}, "run_times": {"this_calculation": ["r²SCAN single point, 3 runs (5 atoms): from 1 s (72 k-points) to 3 s (240 k-points, spin-polarised) on 4 vCPUs (Intel Xeon), summing to 6 s.", "r²SCAN relaxation, 2 runs (5 atoms): 4 s (864 k-points, 2 steps) and 7 s (240 k-points, 10 steps) on 4 vCPUs (Intel Xeon).", "PBE0 relaxation (5 atoms, 72 k-points, 6 steps): 15 s on 16 vCPUs (Intel Xeon).", "r²SCAN single point with band energies, 2 runs (5 atoms, 240 k-points): 1 s (bands at 3 k-points) and 2 s (bands at 117 k-points) on 4 vCPUs (Intel Xeon).", "PBE0 single point (5 atoms, 108 k-points): 3 s on 16 vCPUs (Intel Xeon).", "Together these used 6.1 vCPU-minutes."]}}